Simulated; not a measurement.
{"formula": "Zr3Ti4", "space_group": "P6_3/m", "property": "plasma frequency and Fermi velocity", "method": {"name": "r²SCAN", "program": "The DFT code and BoltzTraP2 26.3.1", "known_error": "In our tests on 28 metals, its plasma frequencies missed the measured ones by 13% in the median and were mostly too high, most of all in the magnets Fe and FeSn, at 1.7 and 2.6 times the measured."}, "notes": ["BoltzTraP2 interpolated the bands from 4592 irreducible k-points. The sums over the Fermi surface are at 300 K, without spin–orbit coupling. The plasma frequency is Drude's, unscreened. All electrons are taken to have one mean free path λ, which isn't calculated. Correlations that make electrons heavier are left out."], "structure": {"cell": {"a": 8.212, "c": 4.779}, "sites": [["Zr", "6h", 0.061, 0.2589, 0.25], ["Ti", "2c", "1/3", "2/3", 0.25], ["Ti", "6h", 0.5038, 0.3965, 0.25]], "relaxed_in": "r²SCAN", "starting_structure": "a calculated one from the Open Quantum Materials Database"}, "values": {"plasma_frequency_eV": 2.29, "rms_fermi_velocity_1e5_m_per_s": 2.15, "resistivity_times_mean_free_path_1e-16_ohm_m2": 24.2, "lowest_plasma_frequency_eV": 2.11, "highest_plasma_frequency_eV": 2.6, "resistivity_times_mean_free_path_along_best_axis_1e-16_ohm_m2": 21.2, "resistivity_times_mean_free_path_along_worst_axis_1e-16_ohm_m2": 25.9}, "ground_state": {"method": "r²SCAN", "program": "dft", "energy_above_hull_meV_per_atom": 55, "magnetic_order": "none"}, "notes_on_the_results": {"notes": ["The plasma frequency is 2.11 eV in the ab plane and 2.60 along c, with a root mean square of 2.29. On their own k-mesh, these sums have 0.87 states per eV and atom at the Fermi level.", "The resistivity times λ is 25.9 × 10⁻¹⁶ Ω m² in the ab plane and 21.2 along c, with a harmonic mean of 24.2."]}, "run_times": {"this_property": ["r²SCAN single point with band energies, 16 runs (14 atoms, 200 k-points): from 8 s (bands at 48 k-points) to 65 s (bands at 918 k-points) on 16 vCPUs, summing to 9.2 min.", "BoltzTraP2, band interpolation and Boltzmann transport, 5 runs (14 atoms): from 4 s (16 bands, 48 irreducible k-points) to 18 s (16 bands, 1,640 irreducible k-points) on 4 vCPUs, summing to 40 s.", "BoltzTraP2, band interpolation and Boltzmann transport (14 atoms, 16 bands, 4,592 irreducible k-points): 91 s on 32 vCPUs (AMD EPYC).", "Together these used 3.3 vCPU-hours."]}}